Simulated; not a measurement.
{"material": "amorphous SiO₂/largely crystalline HfO₂ with an oxide layer of 75% Ba and 25% Rb", "family": "dipole layers between amorphous silica and largely crystalline hafnia", "design": {"dopant": "Ba", "codopant": "Rb", "share": 25}, "added_cations_1e14_per_cm2": {"Ba": 5.44, "Rb": 1.81}, "method": "Learned potentials made this structure. NEP89 quenched the two films, and PET-MAD relaxed them, and then, with every mass set to 25 u, melted the middle of the stack at 5000 K, held it at 3200 K for 4.5 ps, cooled it to 1400 K in 9 ps and then to 100 K, and relaxed it. r²SCAN at 500 eV (PAW, Γ point, dipole correction) then relaxed it for up to 12 steps, towards 0.12 eV/Å. Atoms tagged 0 stayed where the potentials put them, and those tagged 2 moved as one body. The undoped stacks' and crystalline oxides' values were calculated beforehand in the DFT code, with the same PAW files. A threshold shift is the vacuum step of a blank, which is the same stack with a layer of HfO₂, less this stack's.", "check_against_measurements": "This method missed its check: for six elements, differences between mean shifts were 0.32 V off, where 0.25 was allowed and predicting no change gives 0.44. That supports a large change's direction, and not its size. The other quantities are unchecked. No measured shift was compared for Ba. No measured shift was compared for Rb.", "limits": "There is no silicon channel, gate metal or fixed charge, and the layer was put at the interface by hand. The potentials have no explicit long-range electrostatics. PET-MAD's energies favour large dipoles more than r²SCAN's do, so it probably exaggerates differences between layers. The slab's free faces can set its gap. The melt's height is fixed by an assumed volume for each oxide, which the added thickness mostly repeats.", "note": "This is one small glass. Its step scatters from glass to glass by 0.6 to 1.2 V, depending on the layer, so only the mean of many is a prediction. A state's shares are as the DFT code divides it among the atoms, and another division would give other shares.", "zero_of_the_shifts": "The blank only adds HfO₂ to HfO₂, which should shift nothing, yet its vacuum step lies 0.26 ± 0.05 V from that of the stack with no layer, for an unknown cause. So the zero of these shifts is unsure by about that much, and those from the blank were mostly more negative than the measured ones.", "threshold_shift_of_all_cells_V": {"mean": -1.419, "standard_error": 0.091, "cells": 123, "mean_from_the_stack_with_no_layer": -1.155}, "r2SCAN": {"vacuum_step_hafnia_less_silica_eV": -0.031, "slab_gap_eV": 3.375, "highest_filled_state_shares": {"O": 0.93, "Si": 0.0, "Hf": 0.03, "Ba": 0.03, "Rb": 0.0}, "lowest_empty_state_shares": {"O": 0.59, "Si": 0.11, "Hf": 0.01, "Ba": 0.24, "Rb": 0.05}, "threshold_shift_V": -0.853, "largest_force_left_eV_per_angstrom": 0.112, "dopants": {"Ba": {"effective_coordination_number": 5.08, "oxygen_bond_angstrom": 2.659, "share_of_its_oxygens_on_Si": 0.37, "share_of_its_oxygens_on_Hf": 0.73}, "Rb": {"effective_coordination_number": 5.03, "oxygen_bond_angstrom": 2.83, "share_of_its_oxygens_on_Si": 0.83, "share_of_its_oxygens_on_Hf": 0.17}}, "Si_O_Si_bridges": 45, "oxygens_on_one_Si": 7, "O_O_bonds": 0}, "structure_from_the_learned_potentials": {"cell_angstrom": [10.5, 10.5, 30.0], "elements": "O Si O O O O Si O O O Si O O Si O O Si Si Si O O Si O O O Si Si O Si O O O Si O O Si Si O O Si O Si O Si O O O O Si Si O O Si O O Si O O Si O O O O O O O Si O O O Si O O O Hf O O O O O Hf O O Hf O O Hf O O O Hf O O O Hf O O O Hf O Hf O O O O O O O O O O O Hf O O Hf Hf Hf O O Hf O O Hf Hf Hf Hf Hf Hf Hf O O O Hf Hf Hf O O O O O O Hf O O O Ba Ba O Ba O Ba Rb Rb O Ba O O Ba", "tags": "010010001011001101110100101100110100100110001000000100100001011101101111112212221112112212212112212111222112122222112122222121222111111121111212111111111111111", "positions_angstrom": [[7.891, 5.193, 6.512], [9.309, 1.81, 10.562], [6.822, 0.282, 8.241], [1.609, 0.13, 8.192], [1.772, 1.96, 10.454], [0.536, 1.276, 6.07], [8.693, 3.921, 7.176], [8.406, 7.182, 8.213], [3.237, 0.019, 13.799], [0.491, 7.145, 8.105], [8.845, 4.669, 10.273], [7.798, 1.806, 10.053], [2.058, 3.404, 5.562], [9.74, 7.282, 9.152], [9.784, 6.033, 10.272], [7.103, 8.745, 9.925], [4.563, 2.6, 8.45], [3.139, 6.63, 14.566], [4.153, 4.133, 13.249], [7.42, 5.075, 10.86], [5.439, 8.671, 7.945], [9.399, 9.356, 11.549], [3.94, 5.146, 5.423], [1.858, 6.798, 5.832], [2.586, 4.633, 9.968], [4.308, 0.776, 6.122], [5.917, 5.701, 11.116], [1.589, 6.702, 14.992], [6.03, 9.64, 9.095], [7.02, 7.79, 6.039], [5.544, 9.347, 12.853], [4.881, 9.259, 15.436], [7.302, 1.797, 8.508], [9.828, 8.625, 10.096], [4.41, 7.724, 5.677], [0.564, 7.515, 6.509], [6.343, 8.875, 11.454], [9.622, 7.086, 5.881], [4.414, 2.258, 5.373], [2.879, 3.198, 10.688], [9.613, 0.57, 11.575], [1.221, 1.483, 8.994], [6.127, 2.892, 8.548], [3.434, 6.524, 6.159], [5.344, 4.719, 12.275], [3.928, 3.719, 7.496], [5.436, 10.142, 5.764], [4.317, 1.161, 7.713], [8.194, 6.815, 6.632], [3.628, 3.622, 5.907], [8.135, 2.38, 7.224], [3.137, 5.4, 13.478], [0.884, 2.815, 6.491], [3.536, 6.479, 7.769], [10.131, 1.416, 9.227], [1.424, 10.497, 6.57], [8.848, 4.271, 8.736], [2.868, 0.084, 5.834], [5.616, 8.594, 6.328], [9.549, 3.382, 11.081], [0.703, 9.109, 6.251], [6.047, 7.213, 11.659], [3.117, 3.237, 12.276], [5.208, 9.944, 10.459], [10.112, 3.799, 6.402], [4.13, 2.505, 9.972], [3.457, 6.036, 9.374], [1.507, 2.741, 8.007], [5.006, 5.633, 9.78], [7.903, 9.145, 12.134], [4.318, 9.338, 13.923], [2.793, 7.168, 10.248], [3.464, 7.924, 13.616], [4.646, 1.456, 18.846], [10.098, 0.624, 23.098], [8.35, 10.008, 22.811], [2.667, 8.27, 16.969], [6.598, 9.686, 24.622], [8.349, 7.284, 22.619], [8.346, 2.035, 22.611], [8.284, 1.546, 20.12], [8.928, 1.663, 18.202], [4.798, 6.46, 18.552], [4.847, 8.539, 24.2], [10.17, 5.813, 21.029], [8.446, 7.136, 19.468], [1.347, 8.54, 24.203], [1.346, 4.762, 22.813], [2.215, 3.364, 19.902], [4.847, 10.009, 22.808], [8.347, 3.286, 24.197], [6.233, 8.653, 20.59], [8.348, 4.76, 22.811], [2.945, 6.098, 20.924], [8.38, 5.06, 20.028], [3.099, 1.993, 24.567], [3.102, 7.244, 24.576], [3.469, 8.737, 20.49], [6.598, 5.873, 23.102], [4.24, 6.332, 15.68], [1.051, 7.062, 16.965], [9.948, 8.542, 17.278], [4.845, 4.761, 22.812], [6.594, 7.245, 24.57], [6.596, 1.994, 24.565], [1.111, 7.149, 19.103], [0.287, 0.833, 16.221], [4.844, 7.286, 22.616], [1.444, 5.162, 17.67], [4.845, 2.035, 22.611], [10.094, 1.992, 24.57], [1.347, 10.01, 22.81], [3.097, 0.624, 23.096], [1.344, 7.288, 22.621], [8.479, 10.028, 19.343], [8.345, 8.634, 20.718], [8.349, 8.538, 24.202], [1.192, 5.095, 19.684], [3.096, 9.686, 24.623], [1.344, 2.037, 22.613], [4.846, 3.286, 24.197], [10.099, 9.685, 24.626], [10.095, 7.243, 24.579], [1.577, 8.074, 20.735], [10.097, 5.876, 23.105], [10.078, 0.013, 17.872], [1.346, 3.288, 24.199], [6.599, 0.622, 23.095], [3.096, 5.876, 23.104], [4.726, 7.918, 17.032], [10.312, 8.89, 20.989], [3.142, 0.767, 21.015], [6.568, 0.742, 20.941], [4.898, 7.156, 20.413], [4.879, 10.372, 20.038], [1.469, 1.64, 20.422], [6.596, 4.434, 24.625], [6.473, 5.828, 20.965], [4.937, 9.394, 18.31], [10.046, 3.964, 19.398], [1.261, 0.4, 18.856], [10.097, 4.433, 24.627], [8.387, 7.035, 17.448], [3.095, 4.434, 24.627], [4.662, 3.487, 14.586], [10.073, 1.178, 20.986], [9.968, 3.618, 16.892], [5.477, 4.469, 16.852], [9.706, 6.176, 16.273], [0.858, 0.451, 13.857], [0.003, 8.854, 12.589], [3.276, 0.475, 16.877], [2.686, 9.7, 10.929], [7.596, 7.165, 14.022], [6.703, 7.359, 16.57], [1.235, 6.571, 12.087], [7.409, 3.324, 20.13], [7.888, 5.114, 18.036], [4.843, 3.42, 20.443]]}, "structure_after_r2SCAN": {"cell_angstrom": [10.5, 10.5, 30.0], "elements": "O Si O O O O Si O O O Si O O Si O O Si Si Si O O Si O O O Si Si O Si O O O Si O O Si Si O O Si O Si O Si O O O O Si Si O O Si O O Si O O Si O O O O O O O Si O O O Si O O O Hf O O O O O Hf O O Hf O O Hf O O O Hf O O O Hf O O O Hf O Hf O O O O O O O O O O O Hf O O Hf Hf Hf O O Hf O O Hf Hf Hf Hf Hf Hf Hf O O O Hf Hf Hf O O O O O O Hf O O O Ba Ba O Ba O Ba Rb Rb O Ba O O Ba", "tags": "010010001011001101110100101100110100100110001000000100100001011101101111112212221112112212212112212111222112122222112122222121222111111121111212111111111111111", "positions_angstrom": [[7.891, 5.193, 6.512], [9.322, 1.823, 10.564], [6.822, 0.282, 8.241], [1.609, 0.13, 8.192], [1.782, 1.996, 10.447], [0.536, 1.276, 6.07], [8.693, 3.921, 7.176], [8.406, 7.182, 8.213], [3.282, 0.108, 13.812], [0.491, 7.145, 8.105], [8.846, 4.689, 10.27], [7.812, 1.801, 10.048], [2.058, 3.404, 5.562], [9.74, 7.282, 9.152], [9.805, 6.039, 10.272], [7.087, 8.727, 9.912], [4.563, 2.6, 8.45], [3.248, 6.751, 14.616], [4.192, 4.2, 13.292], [7.428, 5.127, 10.848], [5.439, 8.671, 7.945], [9.427, 9.38, 11.526], [3.94, 5.146, 5.423], [1.858, 6.798, 5.832], [2.618, 4.65, 9.95], [4.308, 0.776, 6.122], [5.931, 5.758, 11.136], [1.7, 6.875, 15.035], [6.03, 9.64, 9.095], [7.02, 7.79, 6.039], [5.589, 9.46, 12.84], [5.014, 9.407, 15.425], [7.302, 1.797, 8.508], [9.824, 8.643, 10.069], [4.41, 7.724, 5.677], [0.564, 7.515, 6.509], [6.354, 8.923, 11.45], [9.622, 7.086, 5.881], [4.414, 2.258, 5.373], [2.901, 3.228, 10.701], [9.672, 0.585, 11.565], [1.221, 1.483, 8.994], [6.127, 2.892, 8.548], [3.434, 6.524, 6.159], [5.364, 4.776, 12.292], [3.928, 3.719, 7.496], [5.436, 10.142, 5.764], [4.317, 1.161, 7.713], [8.194, 6.815, 6.632], [3.628, 3.622, 5.907], [8.135, 2.38, 7.224], [3.203, 5.484, 13.56], [0.884, 2.815, 6.491], [3.536, 6.479, 7.769], [10.133, 1.435, 9.218], [1.424, 10.497, 6.57], [8.848, 4.271, 8.736], [2.868, 0.084, 5.834], [5.616, 8.594, 6.328], [9.536, 3.399, 11.08], [0.703, 9.109, 6.251], [6.06, 7.266, 11.698], [3.144, 3.329, 12.286], [5.222, 9.977, 10.451], [10.112, 3.799, 6.402], [4.14, 2.518, 9.976], [3.462, 6.068, 9.387], [1.507, 2.741, 8.007], [5.016, 5.701, 9.799], [7.922, 9.226, 12.085], [4.388, 9.452, 13.943], [2.775, 7.197, 10.249], [3.584, 8.014, 13.627], [4.837, 1.722, 18.861], [10.256, 0.914, 23.155], [8.508, 10.297, 22.868], [2.777, 8.532, 16.938], [6.756, 9.975, 24.679], [8.507, 7.574, 22.676], [8.503, 2.324, 22.668], [8.433, 1.824, 20.195], [9.079, 1.951, 18.274], [4.904, 6.7, 18.612], [5.005, 8.828, 24.257], [10.349, 6.106, 21.083], [8.614, 7.415, 19.532], [1.504, 8.83, 24.26], [1.504, 5.051, 22.87], [2.383, 3.658, 19.989], [5.005, 10.298, 22.865], [8.504, 3.575, 24.254], [6.374, 8.942, 20.612], [8.506, 5.049, 22.868], [3.102, 6.385, 20.981], [8.546, 5.341, 20.092], [3.256, 2.283, 24.624], [3.26, 7.534, 24.633], [3.614, 9.021, 20.538], [6.755, 6.163, 23.159], [4.374, 6.504, 15.721], [1.175, 7.308, 17.019], [10.09, 8.816, 17.337], [5.003, 5.05, 22.869], [6.752, 7.535, 24.627], [6.754, 2.283, 24.622], [1.279, 7.422, 19.133], [0.32, 1.086, 16.24], [5.001, 7.575, 22.673], [1.598, 5.415, 17.705], [5.003, 2.324, 22.668], [10.251, 2.282, 24.627], [1.504, 10.299, 22.867], [3.254, 0.914, 23.153], [1.502, 7.577, 22.678], [8.613, 10.31, 19.41], [8.504, 8.907, 20.784], [8.506, 8.827, 24.259], [1.356, 5.368, 19.727], [3.254, 9.976, 24.68], [1.501, 2.326, 22.67], [5.004, 3.575, 24.254], [10.257, 9.974, 24.683], [10.252, 7.532, 24.636], [1.735, 8.334, 20.785], [10.254, 6.165, 23.162], [10.204, 0.299, 17.946], [1.503, 3.577, 24.256], [6.757, 0.912, 23.152], [3.254, 6.165, 23.161], [4.817, 8.136, 17.094], [10.48, 9.179, 21.001], [3.305, 1.058, 21.053], [6.703, 1.035, 20.994], [5.048, 7.426, 20.477], [5.026, 10.644, 20.071], [1.631, 1.927, 20.473], [6.754, 4.723, 24.682], [6.622, 6.117, 21.014], [5.029, 9.637, 18.329], [10.204, 4.267, 19.43], [1.417, 0.768, 18.845], [10.254, 4.722, 24.684], [8.522, 7.299, 17.519], [3.253, 4.723, 24.684], [4.707, 3.557, 14.629], [10.235, 1.461, 21.035], [10.11, 3.873, 16.936], [5.627, 4.684, 16.95], [9.826, 6.448, 16.321], [0.846, 0.349, 14.003], [0.001, 8.832, 12.572], [3.467, 0.753, 16.886], [2.731, 9.748, 11.031], [7.493, 7.49, 14.15], [6.815, 7.623, 16.691], [1.271, 6.593, 12.163], [7.575, 3.612, 20.191], [8.022, 5.386, 18.099], [5.012, 3.689, 20.515]]}, "run_times": ["melt and quench of 2 cells with the learned potential PET-MAD, 64 runs (159 atoms): 1,761 to 6,635 s each on 4 vCPUs (AMD EPYC, Intel Xeon).", "r²SCAN relaxation, 123 runs (159 atoms): 126 to 4,817 s each on 16 vCPUs (AMD EPYC, Intel Xeon).", "HSE06 single point, 4 runs (159 atoms): 655 to 1,001 s each on 16 vCPUs (Intel Xeon)."]}